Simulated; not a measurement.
{"title": "SiF₂ leaving (*Ge)SiF₃, on Si(100)-(2×1), with one F on each dimer atom (after 2 F₂)", "sort": "elimination of a divalent product", "process": "chemical etching, by neutral molecules or atoms in a vacuum, with no ions, light or solvent", "equation": "(*Ge)SiF₃ → *GeF + SiF₂(g)", "notation": "A star marks an atom that is bound to the rest of the solid, a dot a dangling bond, and (g) one molecule or atom in the gas.", "surface": "Si(100)-(2×1), with one F on each dimer atom. Ge took the place of two of the Si atoms that bind the reacting atom to the solid. The surface had already been through (*Ge)₂(*SiF)SiF + F₂(g) → (*Ge)₂SiF₂ + *SiF₂. Then came (*Ge)₂SiF₂ + F₂(g) → (*Ge)SiF₃ + *GeF. Each earlier step gave the lowest such product that a search found, whatever its barrier.", "series": [{"series": "A surface atom hands back one end group and leaves with two (the surface: Si(100)-(2×1), with one F on each dimer atom; the site: 1; the atom's end groups: F₃; the atom's bonds to the solid: 1; the earlier steps: 2 × F₂; the group that moves: F)", "what_changes": "the atom's replaced neighbours", "here": "2 Ge"}, {"series": "A surface atom hands back one end group and leaves with two (the surface: Si(100)-(2×1), with one X on each dimer atom; the site: 1; the atom's end groups: X₃; the atom's bonds to the solid: 1; the earlier steps: 2 × X₂; the atom's replaced neighbours: 2 Ge; the group that moves: X)", "what_changes": "the halogen X", "here": "F"}], "method": {"slab": "The slab was cut from the bulk crystal, with 7 atomic layers and an H-capped back. The lowest 2 layers and their H are held. For this record DFT relaxed all but the 32 held atoms of the slab's 84 (Ge₂Si₅₄H₁₆F₁₂), in a periodic cell of 10.87 by 10.87 Å at 90° (1.18 nm²) that is 25 Å high.", "dft": "Plane-wave PAW DFT, with a cutoff of 570 eV (around which the plane waves fade out), a 2×2 mesh of k-points shifted from Γ by 0.5 and 0.5 of a step, Gaussian smearing of 0.01 eV and a dipole correction. Each gas is one molecule in a box, at the same cutoff. Structures were converged on r²SCAN+rVV10's own forces, to 0.03 eV/Å unless a doubt says otherwise, by our optimiser, in which a learned potential only chooses the next point. Each energy is then a single point with a search for lower electronic states, magnetic ones included. The values in HSE06-D3(BJ), rev-vdW-DF2 and RPBE are such single points on r²SCAN+rVV10's structures, and not those methods' own minima or saddles. RPBE has no dispersion term, so can put a state that dispersion binds, as it does a large adsorbed molecule, far too high.", "search": "Paths were searched with the potential PET-MAD (PET-MAD-S 1.6, learned from r²SCAN without spin), with D3(BJ) added. From 3 choices of reacting atoms it relaxed 112 poses with the bonds half made, tried to climb from 19 of them to saddles, and drove the bonds from 10 other starts, and found 4 paths, repeats included. 2 of the lowest paths were then tried in DFT. The record gives the lowest, preferring those without side reactions. Each saddle has a negative curvature in DFT, and was followed down on both sides. A lower path, or another reaction altogether, may exist. Beside those counts, a second search from 37 new starts, with another learned potential, offered DFT no further path. The lowest product was also sought by a second search, from new starts.", "clusters": "A value “on a cluster” is the slab's in HSE06-D3(BJ), plus the named method's less HSE06-D3(BJ)'s on H12F4Ge2Si4, which is cut from each structure around the reacting atoms, with H on its 12 cut bonds. A gas is its own cluster. Those runs are the DFT code's, all-electron and scalar-relativistic, with the functionals in x2c-TZVPPall with added diffuse functions, and with no counterpoise correction. CCSD(T) is on restricted Hartree–Fock orbitals, with a frozen core and frozen natural orbitals, in x2c-TZVPPall, and MP2 adds the step to x2c-QZVPPall with diffuse functions, without extrapolating. Whatever the cluster leaves out, such as most of a molecule's binding by dispersion, stays the hybrid's. As a test of the cut, the change from r²SCAN+rVV10 to HSE06-D3(BJ) in the reaction energy differs by 0.03 eV between cluster and slab, or 1% of that value.", "zero_point_terms": "They are harmonic, from the vibrations of 9 atoms at and around the reacting bonds, with all the others held.", "warnings": "The optimiser's points go through the program's interface for dynamics, which can warn of a trajectory's energy whenever the search jumps to an unrelated structure. A real change of electronic state at a given structure shows against its single point, and is then listed as a doubt."}, "known_errors": ["Against seven measured activation energies of eliminations from silanes, halodisilanes and germanes in the gas, r²SCAN+rVV10 with zero-point terms was off by 0.18 eV on average (8%), and missed our mark on the changes between like reactions (0.28 eV off, or about 100% of their mean size). On those molecules ωB97M-V (7%) and CCSD(T) (5%) met our marks. Taking SiF₂, SiCl₂, GeCl₂ or GeBr₂ out of a whole dimer on a perfect (100) terrace needed about twice the energy that their measured desorption temperatures imply (2.1 eV or 93% more, for an assumed prefactor of 10¹⁴ per second), which missed our mark, so a real face probably loses them by another route.", "In a random 44 steps with a whole barrier, a harder search from another seed moved that by a mean 0.04 eV (3%), and lowered no highest saddle by over 0.05 eV, but in two it found only a barrier 0.3 or 0.5 eV (5 or 48%) higher. Of eight with a partial or stray path, it lowered one by 1.05 eV (75% of those barriers' mean). Of 11 with no barrier, it gave a saddle in one. ", "Energies are electronic ones, extrapolated to no smearing, with no zero-point, thermal or entropy terms and no spin–orbit coupling. They hold for this slab and coverage, and the slab's size wasn't varied for this case.", "A surface that earlier steps prepared may not be in its lowest form. ", "The earlier steps leave the group in a pit, where its neighbours' new atoms can press on it, and its leaving relieves that strain. "], "doubts": ["Some of these results are doubtful; see the notes after them."], "reacting_bonds": {"mechanism_searched": "The reacting Si atom hands F to the Ge atom below it, and leaves.", "site_and_mechanism": "directly", "bonds_to_form": ["Ge41–F73"], "bonds_to_break": ["Si49–F73", "Si49–Ge41"]}, "outcome": "Two saddles were found on the path. After that the new bonds are made, but what leaves had to be dragged off, and fell back when it was let go, so the path's end is no minimum. The path's end lies 0.38 eV above saddle 1, so the whole step needs more than its barrier. The step's largest rise is from the surface before the step to the products apart. On its path the group first parts from its back bond, and only then hands over its F.", "values": [{"quantity": "barrier, for a part of the step", "definition": "The energy of saddle 1 less that of the surface before the step. It's the path's largest rise from a minimum to a later saddle.", "eV": {"r²SCAN+rVV10": 2.98, "CCSD(T) on a cluster": null, "HSE06-D3(BJ)": 3.18, "rev-vdW-DF2": 2.77, "RPBE": 2.77, "ωB97M-V on a cluster": null}, "agreement": "The slab's 3 methods with dispersion span 0.41 eV, or 14% of r²SCAN+rVV10's value.", "zero_point_term_to_add_eV": {"r²SCAN+rVV10": -0.07}}, {"quantity": "largest rise", "definition": "Each method's own largest rise from one state to a later one, between the reactants and the products, among the states that it calculated. In r²SCAN+rVV10 it's from the surface before the step to the products apart.", "eV": {"r²SCAN+rVV10": 3.5, "CCSD(T) on a cluster": 3.34, "HSE06-D3(BJ)": 3.39, "rev-vdW-DF2": 2.89, "RPBE": 2.77, "ωB97M-V on a cluster": 3.18}, "agreement": "The slab's 3 methods with dispersion span 0.61 eV, or 17% of r²SCAN+rVV10's value.", "zero_point_term_to_add_eV": {"r²SCAN+rVV10": -0.1}}, {"quantity": "reaction energy", "definition": "The energy of the products apart less that of the surface before the step. It's negative where the step releases energy. The surface after was relaxed from this path's end, and may not be in its lowest form.", "eV": {"r²SCAN+rVV10": 3.5, "CCSD(T) on a cluster": 3.34, "HSE06-D3(BJ)": 3.39, "rev-vdW-DF2": 2.89, "RPBE": 2.09, "ωB97M-V on a cluster": 3.18}, "agreement": "The slab's 3 methods with dispersion agree on the sign, and span 0.61 eV, or 17% of r²SCAN+rVV10's value. RPBE, without dispersion, has the same sign as r²SCAN+rVV10.", "zero_point_term_to_add_eV": {"r²SCAN+rVV10": -0.1}}], "notes": ["Where two minima follow each other on the path, the saddle between them wasn't located. They can differ in conformation or in bonding.", "A separate search over sites and conformers found no product of this equation alone that lies more than 0.05 eV below this path's.", "No rate is given, since the barrier or the vibrations that were calculated don't support one.", "CCSD(T) on a cluster gave no energy for saddle 1 and saddle 2. A closed shell or a doublet on the cluster can't stand for the slab's spin.", "HSE06-D3(BJ)'s values, and those on a cluster that build on them, are less sure, since the program warned of saddle 2 (dispersion reference change).", "ωB97M-V on a cluster gave no energy for saddle 1 and saddle 2. A closed shell or a doublet on the cluster can't stand for the slab's spin."], "states": {"about": "All of these are r²SCAN+rVV10's, unless a key names another method. An atom's number is its place in the cell, and a bonded neighbour is any atom within about 1.3 times the sum of the covalent radii, which at a saddle can be a mere contact. Energies count from the surface before the step, with any arriving gas far away. An imaginary wavenumber is from DFT's curvature along a direction that the optimiser's model gave, so its size is a lower limit. Bader's charges are left out where their basins were doubtful, and on a slab with covalent bonds between like atoms, where their signs can mislead. Löwdin's are on another scale, and are too positive by the electrons that their orbitals miss, as their mean shows. Atoms' moments are Hirshfeld's. A slab's gap and edges are those of the whole thin slab at its k-points, surface states and underside included, so they aren't the material's own. Those points omit Γ, so they can overstate even the slab's gap, and serve only to compare states. Where a molecule has no bound empty level, its LUMO is a state of its box. The dipole is the whole cell's, and is positive where its positive end is on top.", "in_order": [{"state": "the surface before the step", "is": "a minimum", "energy_eV": 0.0, "lengths_Å": {"Ge41–F73": 3.45, "Si49–F73": 1.6, "Si49–Ge41": 2.37}, "bonded_neighbours_Å": {"Ge41": "Si49 2.37, Si50 2.39, Si34 2.39, Si37 2.40", "Si49": "F83 1.57, F73 1.60, F81 1.60, F84 2.26, Ge41 2.37", "F73": "Si49 1.60"}, "loewdin_charges_e": {"Ge41": -0.21, "Si49": 1.72, "F73": -0.47, "mean of all atoms": 0.04}, "gap_eV": {"r²SCAN+rVV10": 1.63, "HSE06-D3(BJ)": 2.08}, "band_edges_from_the_vacuum_eV": {"r²SCAN+rVV10": {"highest_filled": -6.9, "lowest_empty": -5.27}, "HSE06-D3(BJ)": {"highest_filled": -7.29, "lowest_empty": -5.21}}, "dipole_e_Å": -1.1}, {"state": "the path's start", "is": "a minimum", "energy_eV": 0.0, "lengths_Å": {"Ge41–F73": 3.42, "Si49–F73": 1.57, "Si49–Ge41": 2.36}}, {"state": "saddle 1", "is": "a saddle", "energy_eV": 2.98, "lengths_Å": {"Ge41–F73": 3.04, "Si49–F73": 1.6, "Si49–Ge41": 2.97}, "angles_deg": {"Si49–F73–Ge41": 72, "Si49–Ge41–F73": 31}, "imaginary_wavenumber_per_cm": 385, "bonded_neighbours_Å": {"Ge41": "Si50 2.38, Si34 2.38, Si37 2.38, Si49 2.97", "Si49": "F81 1.59, F73 1.60, F83 1.63, F84 2.26, Ge41 2.97", "F73": "Si49 1.60"}, "loewdin_charges_e": {"Ge41": -0.17, "Si49": 1.66, "F73": -0.44, "mean of all atoms": 0.05}, "moments_muB": {"cell": 0.0, "Si49": -0.51, "Ge41": 0.35}, "gap_eV": {"r²SCAN+rVV10": 0.73, "HSE06-D3(BJ)": 1.13}, "dipole_e_Å": -0.99}, {"state": "intermediate 1", "is": "a minimum", "energy_eV": 2.25, "lengths_Å": {"Ge41–F73": 3.73, "Si49–F73": 1.58, "Si49–Ge41": 3.95}, "other_bonds_since_the_reactants": "Si49–F84 parted"}, {"state": "intermediate 2", "is": "a minimum", "energy_eV": 2.17, "lengths_Å": {"Ge41–F73": 4.7, "Si49–F73": 1.58, "Si49–Ge41": 4.46}, "other_bonds_since_the_reactants": "Si49–F84 parted"}, {"state": "saddle 2", "is": "a saddle", "energy_eV": 2.7, "lengths_Å": {"Ge41–F73": 2.44, "Si49–F73": 1.66, "Si49–Ge41": 3.59}, "angles_deg": {"Si49–F73–Ge41": 121, "Si49–Ge41–F73": 23}, "imaginary_wavenumber_per_cm": 189, "bonded_neighbours_Å": {"Ge41": "Si50 2.38, Si37 2.38, Si34 2.40", "Si49": "F81 1.64, F83 1.64, F73 1.66", "F73": "Si49 1.66"}, "loewdin_charges_e": {"Ge41": 0.19, "Si49": 1.28, "F73": -0.44, "mean of all atoms": 0.04}, "moments_muB": {"cell": 0.0, "Si49": -0.24, "Ge41": 0.12}, "gap_eV": {"r²SCAN+rVV10": 0.5, "HSE06-D3(BJ)": 0.71}, "dipole_e_Å": -1.09, "other_bonds_since_the_reactants": "Si49–F84 parted"}, {"state": "intermediate 3", "is": "a minimum", "energy_eV": 2.6, "lengths_Å": {"Ge41–F73": 1.98, "Si49–F73": 1.82, "Si49–Ge41": 3.46}, "other_bonds_since_the_reactants": "Si49–F84 parted"}, {"state": "the path's end", "is": "no minimum, but the point to which the atoms were dragged", "energy_eV": 3.36, "lengths_Å": {"Ge41–F73": 1.77, "Si49–F73": 4.06, "Si49–Ge41": 5.68}, "other_bonds_since_the_reactants": "Si49–F84 parted"}, {"state": "the surface after the step", "is": "a minimum", "lengths_Å": {"Ge41–F73": 1.77}, "bonded_neighbours_Å": {"Ge41": "F73 1.77, Si34 2.38, Si50 2.39, Si37 2.46", "F73": "Ge41 1.77"}, "loewdin_charges_e": {"Ge41": 0.51, "F73": -0.47, "mean of all atoms": 0.04}, "gap_eV": {"r²SCAN+rVV10": 1.56, "HSE06-D3(BJ)": 2.03}, "band_edges_from_the_vacuum_eV": {"r²SCAN+rVV10": {"highest_filled": -6.85, "lowest_empty": -5.29}, "HSE06-D3(BJ)": {"highest_filled": -7.23, "lowest_empty": -5.21}}, "dipole_e_Å": -1.07}, {"state": "the leaving gas", "is": "a molecule of SiF₂", "bonded_neighbours_Å": {"Si49": "F83 1.60, F81 1.60"}, "loewdin_charges_e": {"Si49": 1.11, "mean of all atoms": 0.06}, "homo_lumo_gap_eV": {"r²SCAN+rVV10": 4.47, "HSE06-D3(BJ)": 5.39}}]}, "structures": {"about": "Positions in Å of the reacting groups and the atoms that hold them, with the vacuum along +z. The minima and saddles are r²SCAN+rVV10's. The slab is periodic in its plane, so two bonded atoms may be printed a cell apart.", "the path's start": "Si34 2.74 8.23 12.42; Si37 5.35 5.39 12.36; Ge41 4.14 6.88 13.80; Si49 2.77 6.52 15.69; Si50 6.04 7.74 14.95; F73 3.32 5.69 16.90; F81 2.73 8.04 16.19; F83 1.22 6.23 15.47; F84 2.72 4.45 14.67", "saddle 1": "Si34 2.70 8.22 12.42; Si37 5.39 5.41 12.32; Ge41 4.17 6.88 13.74; Si49 2.59 6.33 16.19; Si50 6.01 7.71 14.99; F73 4.03 5.73 16.55; F81 2.77 7.85 16.63; F83 1.39 6.57 15.12; F84 2.61 4.50 14.87", "saddle 2": "Si34 2.67 8.20 12.48; Si37 5.41 5.39 12.30; Ge41 4.26 6.90 13.73; Si49 2.36 6.81 16.78; Si50 6.07 7.76 15.02; F73 3.72 6.24 16.02; F81 2.46 8.31 16.13; F83 1.22 6.19 15.78; F84 2.84 4.90 14.13", "the surface after the step": "Si34 2.72 8.26 12.38; Si37 5.31 5.39 12.40; Ge41 4.15 7.03 13.82; Si50 6.09 7.77 15.02; F73 3.01 6.85 15.16; F84 2.86 4.51 14.46"}, "notes_on_the_results": {"doubts": ["By intermediate 1, Si49–F84 parted too. The equation doesn't show that, and the energies include it."]}, "run_times": ["r²SCAN+rVV10 relaxation, with the learned potential PET-MAD choosing the steps, 12 runs (80 to 84 atoms): 39 to 136 s each on 16 vCPUs (AMD EPYC, Intel Xeon).", "r²SCAN+rVV10 single point, with a search for lower electronic states, 27 runs (80 to 84 atoms): 54 to 530 s each on 16 vCPUs (AMD EPYC, Intel Xeon).", "search for the lowest product with the learned potential PET-MAD and D3(BJ), 3 runs (82 to 84 atoms): 166 to 450 s each on 16 vCPUs (AMD EPYC, Intel Xeon).", "r²SCAN+rVV10 relaxation of a molecule in the DFT code, with the learned potential PET-MAD choosing the steps, 2 runs (2 to 3 atoms): 16 to 18 s each on 8 vCPUs (AMD EPYC).", "r²SCAN+rVV10 single point of a molecule in the DFT code, with a search for lower electronic states, 2 runs (2 to 3 atoms): 18 to 75 s each on 8 vCPUs (AMD EPYC, Intel Xeon).", "relaxations with the learned potential PET-MAD and D3(BJ) (84 atoms): 238 s on 8 vCPUs (AMD EPYC).", "search for the step's paths with the learned potential PET-MAD and D3(BJ) (84 atoms): 4,842 s on 16 vCPUs (AMD EPYC).", "starts for a second search with the learned potential PET-MAD and D3(BJ) (84 atoms): 348 s on 8 vCPUs (AMD EPYC).", "searches for saddles and their ends with a learned potential, and not DFT (84 atoms): 121 s on one shared H100.", "r²SCAN+rVV10 search for saddles and their ends in the DFT code, with the learned potential PET-MAD choosing the steps, 2 runs (84 atoms): 4,592 to 5,648 s each on 16 vCPUs (AMD EPYC).", "first guesses at the step's saddles with the learned potential PET-MAD and D3(BJ) (84 atoms): 301 s on 16 vCPUs (Intel Xeon).", "relaxations with a learned potential, and not DFT (81 atoms): 8 s on one shared H100.", "checks of the proposed structures with the learned potential PET-MAD and D3(BJ) (84 atoms): 26 s on 8 vCPUs (AMD EPYC).", "rev-vdW-DF2 single point of a molecule in the DFT code, with a search for lower electronic states (3 atoms): 29 s on 8 vCPUs (Intel Xeon).", "RPBE single point of a molecule in the DFT code, with a search for lower electronic states (3 atoms): 16 s on 8 vCPUs (Intel Xeon).", "HSE06-D3(BJ) single point of a molecule in the DFT code, with a search for lower electronic states (3 atoms): 31 s on 8 vCPUs (Intel Xeon).", "rev-vdW-DF2 single point, with a search for lower electronic states (84 atoms): 39 s on 16 vCPUs (AMD EPYC).", "RPBE single point, with a search for lower electronic states (84 atoms): 32 s on 16 vCPUs (AMD EPYC).", "HSE06-D3(BJ) single point, with a search for lower electronic states (84 atoms): 14 s on one H200.", "rev-vdW-DF2 single points on 3 structures in the DFT code, with a search for lower electronic states (84 atoms): 742 s on 16 vCPUs (Intel Xeon).", "RPBE single points on 3 structures in the DFT code, with a search for lower electronic states (84 atoms): 808 s on 16 vCPUs (Intel Xeon).", "HSE06-D3(BJ) single points on 3 structures in the DFT code, with a search for lower electronic states (84 atoms): 1,432 s on 16 vCPUs (AMD EPYC).", "r²SCAN+rVV10 force constants by finite differences in the DFT code, 4 runs (81 to 84 atoms): 586 to 7,696 s each on 16 vCPUs (Intel Xeon).", "r²SCAN+rVV10 force constants by finite differences in the DFT code (3 atoms): 217 s on 8 vCPUs (Intel Xeon).", "single points of a molecule or a capped cluster in HSE06-D3(BJ), ωB97M-V, r²SCAN+rVV10, in a triple-zeta basis, in the DFT code, 3 runs (3 to 22 atoms): 5 to 77 s each on 8 vCPUs (Intel Xeon).", "CCSD(T) of a molecule or a capped cluster in a triple-zeta basis, with MP2 in a quadruple-zeta one, in the DFT code (22 atoms): 108 s on 32 vCPUs (Intel Xeon).", "CCSD(T) of a molecule or a capped cluster in a triple-zeta basis, with MP2 in a quadruple-zeta one, in the DFT code (19 atoms): 156 s on 16 vCPUs (Intel Xeon).", "CCSD(T) of a molecule or a capped cluster in a triple-zeta basis, with MP2 in a quadruple-zeta one, in the DFT code (3 atoms): 21 s on 8 vCPUs (Intel Xeon)."]}